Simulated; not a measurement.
{"formula": "Ca2Ni3RhSi4", "space_group": "P-4m2", "property": "Bader charges", "method": {"name": "r²SCAN, with Bader's analysis of the density", "program": "our DFT code", "known_error": "In our tests on over 100 crystals, our DFT code's and VASP's mean charges of an element differed by 0.01 e in the median, and by about 0.3 e at most, in perchlorates, where our DFT code's match a calculation with all the electrons."}, "notes": ["Sites are numbered by element in the order of the structure's list, and are given only where an element's atoms differ by 0.05 e or more.", "A Bader charge is not an oxidation state: in a salt it's usually smaller, and in an alloy it also counts how the atoms share the space.", "Our own script averages the atoms' charges, and gives any maximum of the density on a bond between two like atoms of a non-metal or metalloid to those atoms.", "Electrons between the atoms, as in an electride, count as an atom's unless the density has a maximum there."], "values": {"mean_charges_e": {"Ca": 1.37, "Ni": -0.71, "Rh": -1.17, "Si": 0.14}, "charges_of_unlike_sites_e": {"Ni1": -0.35, "Ni2": -0.88}, "mean_basin_volumes_Å3": {"Ca": 12.2, "Ni": 15.3, "Rh": 20.2, "Si": 15.4}}, "structure": {"cell": {"a": 3.931, "c": 9.839}, "sites": [["Ca", "2g", 0, 0.5, 0.2582], ["Ni", "1a", 0, 0, 0], ["Ni", "2g", 0, 0.5, 0.6264], ["Rh", "1b", 0.5, 0.5, 0], ["Si", "1c", 0.5, 0.5, 0.5], ["Si", "1d", 0, 0, 0.5], ["Si", "2g", 0, 0.5, 0.8658]], "relaxed_in": "r²SCAN", "starting_structure": "a calculated one from the Alexandria database"}, "ground_state": {"method": "r²SCAN", "program": "our DFT code", "energy_above_hull_meV_per_atom": 23, "magnetic_order": "none"}, "run_times": {"this_property": ["Our DFT code, r²SCAN single point with Bader charges (10 atoms, 588 k-points): 48 s on 4 vCPUs (Intel Xeon)."]}}